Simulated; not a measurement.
{"formula": "YNiGa2", "space_group": "Cmcm", "property": "surface energy and work function", "of": {"face": "(0 1 0)", "termination": "Y, with 2 Ga at 0.83 Å beneath it as cut"}, "method": {"name": "r²SCAN on a slab", "program": "dft", "known_error": "In our r²SCAN tests, work functions were 0.2 eV too low on average and up to 0.7 (37 faces of 16 crystals), and five elements' mean surface energies within 21% of measurement; compounds' are untested."}, "notes": ["The slab has no spin, so any moment that Ni would take up at the face is left out.", "The surface stress is rough: in our test on one face of a metal, it went from 0.8 to 1.9 N/m with the mesh and the thickness.", "The cut breaks 29.7 Y–Ga (3.27 Å), 7.4 Ga–Ga (3.13 Å), 7.4 Y–Ni (2.86 Å) and 7.4 Y–Y (3.60 Å) bonds per nm², for the two new faces together.", "The slab is bare and stoichiometric. A learned potential (PET-OMat) chose its cut and starting positions, from which r²SCAN relaxed it. A reconstruction may have been missed, and no other thickness was tried.", "The remaining notes are on the crystal's structure and ground state.", "A real form can lie above another if it is made at high pressure or temperature. DFT can also misrank two forms, as r²SCAN puts rutile above anatase, and hcp Co above bcc."], "structure": {"cell": {"a": 4.063, "b": 10.183, "c": 6.628}, "sites": [["Y", "4c", 0, 0.0684, 0.25], ["Ni", "4c", 0, 0.7879, 0.25], ["Ga", "8f", 0, 0.3504, 0.0551]], "relaxed_in": "r²SCAN", "starting_structure": "a measured one from the Crystallography Open Database", "slab": {"atoms": 24, "thickness_A": 15.3, "surface_cell": {"a": 4.06, "b": 6.63, "gamma": 90.0}}}, "values": {"surface_energy_J_per_m2": 1.29, "work_function_eV": 2.84, "tensile_surface_stress_averaged_over_directions_N_per_m": 0.5, "outer_atoms_move_out_from_slab_middle_A": {"Y": -0.17}}, "ground_state": {"method": "r²SCAN", "program": "dft", "energy_above_hull_meV_per_atom": 14, "magnetic_order": "none"}, "notes_on_the_results": {"notes": ["The remaining notes are on the crystal's structure and ground state.", "The crystal lies 14 meV per atom above another structure of this formula, one built by analogy with a form of SmNiGa₂, in space group Cmmm."]}, "run_times": {"this_property": ["The learned potential PET-OMat, first guess at the structure, which DFT may not use (8 atoms): 9 s on 4 vCPUs (AMD EPYC).", "The learned potential PET-OMat, screening and relaxations of candidate slabs, 3 runs (at most 112 atoms): from 34 s (1 face) to 1.7 min (13 faces) on 16 vCPUs, summing to 2.9 min.", "r²SCAN relaxation in a fixed cell, 3 runs (cell with vacuum): from 19 s (16 atoms, 81 k-points, 4 steps) to 47 s (24 atoms, 45 k-points, 5 steps) on 16 vCPUs (AMD EPYC), summing to 1.7 min.", "r²SCAN single point, 6 runs: from 15 s (8 atoms, 1,960 k-points) to 48 s (24 atoms, 98 k-points, cell with vacuum) on 16 vCPUs (AMD EPYC), summing to 3.1 min.", "Together these used 2.1 vCPU-hours.", "These runs were for 3 cuts of its faces together."]}}